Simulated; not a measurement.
{"formula": "MgGaF5", "space_group": "P2_12_12_1", "property": "electric field gradients and quadrupole couplings", "method": {"name": "r²SCAN", "program": "dft", "known_error": "In our tests on 74 crystals, 83 quadrupole couplings of various elements lay typically 10% from the measured ones, and within 25% four times in five, though small ones can be far off."}, "notes": ["The gradients are for atoms at rest. Vzz is the tensor's principal value of largest size. A coupling is the size of eQVzz/h, for the isotope's tabulated quadrupole moment Q (Stone, IAEA, INDC(NDS)-0833, 2021). A site's number counts its element's sites in the structure's order.", "The remaining notes are on the crystal's structure and ground state.", "The gap of a halide in r²SCAN is typically 25 to 35% too narrow, by our tests."], "caution": "Some of these results are doubtful; see the notes after them.", "structure": {"cell": {"a": 4.717, "b": 5.383, "c": 12.34}, "sites": [["Mg", "4a", 0.2357, 0.1556, 0.1107], ["Ga", "4a", 0.2381, 0.8481, 0.8912], ["F", "4a", 0.059, 0.8383, 0.0466], ["F", "4a", 0.0705, 0.5498, 0.8636], ["F", "4a", 0.0768, 0.5364, 0.6386], ["F", "4a", 0.0969, 0.1158, 0.2575], ["F", "4a", 0.0948, 0.8577, 0.4519]], "relaxed_in": "r²SCAN", "starting_structure": "a guess, made by putting other elements into another crystal's structure, and relaxing or resizing it with learned potentials"}, "values": {"sites": {"Mg": {"Vzz_1e21_V_per_m2": -0.49, "asymmetry": 0.17, "isotope": "25Mg", "quadrupole_coupling_size_MHz": 2.35, "highest_NQR_line_MHz": 0.701}, "Ga": {"Vzz_1e21_V_per_m2": -3.2, "asymmetry": 0.95, "Vzz_axis": "at 17° to its shortest bond (to F)", "isotope": "69Ga", "quadrupole_coupling_size_MHz": 13.2, "highest_NQR_line_MHz": 7.54}, "F1": {"Vzz_1e21_V_per_m2": 9.61, "asymmetry": 0.93}, "F2": {"Vzz_1e21_V_per_m2": 12.2, "asymmetry": 0.15}, "F3": {"Vzz_1e21_V_per_m2": 11.5, "asymmetry": 0.11}, "F4": {"Vzz_1e21_V_per_m2": 11.8, "asymmetry": 0.18}, "F5": {"Vzz_1e21_V_per_m2": -8.52, "asymmetry": 0.98}}}, "ground_state": {"method": "r²SCAN", "program": "dft", "energy_above_hull_meV_per_atom": 37, "magnetic_order": "none"}, "notes_on_the_results": {"notes": ["By Löwdin's projections, Ga's p orbital along the axis of Vzz holds 0.37 electrons, and the two across it 0.36 each on average. These counts move charge from anions to cations, so they compare only between sites with like neighbours, and to about 0.03 electron. In our tests an imbalance of under 0.2 electron followed the gradient poorly.", "Where the asymmetry is near 1, Vzz's sign and axis say little."]}, "run_times": {"this_property": ["r²SCAN single point with electric field gradients (28 atoms, 120 k-points): 13 s on 16 vCPUs (AMD EPYC).", "r²SCAN single point (28 atoms, 120 k-points): 16 s on 16 vCPUs (AMD EPYC).", "Together these used 7.7 vCPU-minutes."]}}